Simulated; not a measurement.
{"formula": "CuMg2Co3O8", "space_group": "R3m", "property": "magnetic ground state among collinear orders", "method": {"name": "r²SCAN+U (U = 2.3 eV on Co)", "program": "dft", "known_error": "On oxides and halides with a U in our tests, it told rightly whether a magnet has a net moment or is an antiferromagnet in 158 of 184, missed measured ordered moments by 0.3 μB on average, and gave an order to 10 of 11 that really have none. Its competing phases and elements may have used one too. Put on one zero, their energies agreed within 0.13 meV per atom in nine of ten, but about one magnetic run in fifty ended in another state."}, "notes": ["The moments are spins alone, and a site's is that within a sphere whose radius is about 0.4 of its atom's shortest bond.", "A label such as O3 counts that element's sites, in the structure's order.", "r²SCAN binds monovalent Cu in oxides too weakly against divalent Cu and the metal, by about 0.1 eV for each Cu atom in our test against measurement. So it makes Cu₂O unstable against CuO and Cu, though the real one is stable."], "caution": "Some of these results are doubtful; see the notes after them.", "values": {"magnetic_order": "ferromagnetic", "kind_of_order_is_decided_in_this_method": true, "net_moment_μB_per_formula_unit": 2.0, "magnetisation_T": 0.17, "site_moments_μB": {"Cu": 0.73, "Co": 0.14, "O3": 0.21, "O4": 0.03}, "list_of_orders": [{"order": "parallel spins", "energy_meV_per_magnetic_atom": 0}, {"order": "spins opposed in none of the Cu–Cu pairs at 5.70 Å and half at 5.80 Å", "energy_meV_per_magnetic_atom": 3.1}, {"order": "spins opposed in none of the Cu–Cu pairs at 5.70 Å and all at 5.80 Å", "energy_meV_per_magnetic_atom": 6.3}, {"order": "spins opposed in 2/3 of the Cu–Cu pairs at 5.70 Å and 1/3 at 5.80 Å", "energy_meV_per_magnetic_atom": 39}]}, "structure": {"cell": {"a": 5.697, "c": 14.33}, "sites": [["Cu", "3a", 0, 0, 0], ["Mg", "3a", 0, 0, 0.2413], ["Mg", "3a", 0, 0, 0.6162], ["Co", "9b", 0.166, 0.834, 0.4524], ["O", "3a", 0, 0, 0.3813], ["O", "3a", 0, 0, 0.8568], ["O", "9b", 0.1536, 0.8464, 0.7123], ["O", "9b", 0.1808, 0.8192, 0.1911]], "relaxed_in": "r²SCAN+U (U = 2.3 eV on Co)", "starting_structure": "a calculated one from the Alexandria database"}, "ground_state": {"method": "r²SCAN+U", "program": "dft", "energy_above_hull_meV_per_atom": 58}, "notes_on_the_results": {"notes": ["By their coarse meshes of k-points, the list's energies can be several meV off.", "One compound that might be among its lowest competing phases, Cu₅Co₁₉O₃₂ (structure by analogy, space group R3m, with 56 atoms in its primitive cell), went uncalculated, so the energy above the hull may be too low.", "This is the lowest state found from 11 collinear starts. The list's distances and energies, per Cu, are from rougher runs with fewer k-points, on the structure relaxed from parallel spins. With the full k-points, and relaxed only where that promised a gain, the best other state of short period lies 6.3 meV per Cu higher. An order that turns over less often, as with two layers up and two down, lies closer to parallel spins, at +3.2 meV per Cu with the full k-points, but isn't counted as the best other state. The list leaves out further states, from +39 up.", "A run that starts from free atoms' orbitals, with high parallel spins, ends instead in a metal with moments of 1.6 μB. That lies 76 meV per atom above the lowest state that a search of the orbitals finds, with both on a starting guess that a learned potential had relaxed and DFT hadn't.", "The crystal has moments on Cu, which has no U, and in our tests on such compounds the gap in r²SCAN+U was typically a third of HSE06's."]}}